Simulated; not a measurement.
{"material": "amorphous SiO₂/largely crystalline HfO₂ with an oxide layer of 50% Ge and 50% Mo", "family": "dipole layers between amorphous silica and largely crystalline hafnia", "design": {"dopant": "Mo", "codopant": "Ge", "share": 50}, "added_cations_1e14_per_cm2": {"Ge": 3.63, "Mo": 3.63}, "method": "Learned potentials made this structure. NEP89 quenched the two films, and PET-MAD relaxed them, and then, with every mass set to 25 u, melted the middle of the stack at 5000 K, held it at 3200 K for 4.5 ps, cooled it to 1400 K in 9 ps and then to 100 K, and relaxed it. r²SCAN at 500 eV (PAW, Γ point, dipole correction) then relaxed it for up to 12 steps, towards 0.12 eV/Å. Atoms tagged 0 stayed where the potentials put them, and those tagged 2 moved as one body. The undoped stacks' and crystalline oxides' values were calculated beforehand in the DFT code, with the same PAW files. A threshold shift is the vacuum step of a blank, which is the same stack with a layer of HfO₂, less this stack's.", "check_against_measurements": "This method missed its check: for six elements, differences between mean shifts were 0.32 V off, where 0.25 was allowed and predicting no change gives 0.44. That supports a large change's direction, and not its size. The other quantities are unchecked. No measured shift was compared for Ge. No measured shift was compared for Mo.", "limits": "There is no silicon channel, gate metal or fixed charge, and the layer was put at the interface by hand. The potentials have no explicit long-range electrostatics. PET-MAD's energies favour large dipoles more than r²SCAN's do, so it probably exaggerates differences between layers. The slab's free faces can set its gap. The melt's height is fixed by an assumed volume for each oxide, which the added thickness mostly repeats.", "note": "This is one small glass. Its step scatters from glass to glass by 0.6 to 1.2 V, depending on the layer, so only the mean of many is a prediction. A state's shares are as the DFT code divides it among the atoms, and another division would give other shares.", "zero_of_the_shifts": "The blank only adds HfO₂ to HfO₂, which should shift nothing, yet its vacuum step lies 0.26 ± 0.05 V from that of the stack with no layer, for an unknown cause. So the zero of these shifts is unsure by about that much, and those from the blank were mostly more negative than the measured ones.", "threshold_shift_of_all_cells_V": {"mean": -0.362, "standard_error": 0.067, "cells": 127, "mean_from_the_stack_with_no_layer": -0.097}, "r2SCAN": {"vacuum_step_hafnia_less_silica_eV": -0.609, "slab_gap_eV": 2.623, "highest_filled_state_shares": {"O": 0.95, "Si": 0.0, "Hf": 0.04, "Mo": 0.0, "Ge": 0.0}, "lowest_empty_state_shares": {"O": 0.4, "Si": 0.0, "Hf": 0.03, "Mo": 0.53, "Ge": 0.04}, "threshold_shift_V": -0.187, "largest_force_left_eV_per_angstrom": 0.119, "dopants": {"Ge": {"effective_coordination_number": 4.42, "oxygen_bond_angstrom": 1.789, "share_of_its_oxygens_on_Si": 0.19, "share_of_its_oxygens_on_Hf": 0.44}, "Mo": {"effective_coordination_number": 3.89, "oxygen_bond_angstrom": 1.786, "share_of_its_oxygens_on_Si": 0.11, "share_of_its_oxygens_on_Hf": 0.5}}, "Si_O_Si_bridges": 45, "oxygens_on_one_Si": 6, "O_O_bonds": 0}, "structure_from_the_learned_potentials": {"cell_angstrom": [10.5, 10.5, 30.0], "elements": "O Si O O Si O O O Si O O O Si Si O O Si O O Si Si Si O O O O O O O Si Si O O Si O Si Si O Si O O O O O O O Si O O Si O Si O Si O Si O O O Si O O O Si O O Si Si O O O O O O Hf O O Hf O Hf O Hf O O Hf O O O O O O Hf O O Hf Hf O O Hf O Hf O O O O O O Hf Hf Hf O Hf O Hf Hf O Hf O O O O Hf O O O Hf Hf O O Hf O O O Hf O O Hf O O O Hf O O O O O O Mo O O O Mo O O O O O O O O O Ge Mo O O Mo O O Ge Ge O Ge", "tags": "1110100111100111100000000110110111001101000010001111101001101001000010112221222212112121221121211111221121111122211211221122122112221211122212211111111111111111111111111111", "positions_angstrom": [[0.187, 8.164, 12.43], [0.031, 0.087, 11.225], [6.001, 6.185, 9.189], [5.727, 4.44, 7.371], [4.364, 8.428, 11.623], [9.86, 3.636, 5.971], [4.069, 10.345, 7.71], [7.678, 8.119, 10.659], [2.23, 2.536, 13.573], [6.823, 3.754, 9.664], [5.694, 7.941, 12.372], [3.89, 1.062, 5.367], [5.192, 7.603, 6.155], [8.024, 0.953, 12.534], [1.34, 6.055, 12.447], [3.285, 5.72, 9.051], [1.723, 6.063, 9.261], [2.062, 2.992, 5.72], [9.553, 6.292, 6.129], [6.739, 4.906, 8.528], [4.602, 10.347, 6.164], [10.162, 10.208, 6.597], [0.714, 2.523, 7.907], [4.682, 3.587, 5.283], [3.867, 2.398, 7.626], [8.111, 7.616, 13.275], [2.862, 1.382, 12.643], [0.279, 1.008, 5.8], [5.82, 1.408, 9.132], [8.58, 8.734, 9.444], [3.622, 2.554, 6.006], [1.529, 7.392, 10.198], [3.212, 1.158, 9.92], [7.227, 8.45, 12.2], [6.201, 0.14, 6.332], [4.479, 6.776, 8.999], [1.566, 7.589, 11.815], [0.404, 1.458, 10.392], [4.22, 1.172, 8.652], [1.576, 10.031, 11.398], [7.399, 4.626, 5.395], [4.439, 8.884, 5.457], [8.222, 4.952, 7.842], [5.248, 6.187, 5.36], [7.287, 10.01, 12.607], [1.017, 6.368, 7.836], [5.783, 4.693, 5.778], [9.318, 7.638, 8.465], [1.32, 4.775, 10.195], [1.92, 4.71, 11.71], [4.279, 10.033, 11.58], [2.966, 0.438, 11.362], [9.636, 0.612, 12.465], [8.778, 4.847, 6.295], [7.74, 1.877, 13.834], [7.301, 9.563, 6.835], [8.658, 9.953, 6.056], [3.588, 4.808, 11.836], [3.029, 7.937, 12.384], [10.303, 7.266, 7.22], [7.452, 1.693, 11.22], [10.142, 0.188, 8.151], [4.367, 7.405, 7.526], [7.202, 2.172, 9.692], [7.586, 9.566, 8.437], [0.325, 8.695, 6.567], [10.347, 1.604, 8.918], [0.586, 2.57, 6.292], [8.703, 2.044, 8.991], [6.732, 8.081, 6.432], [9.641, 9.602, 10.318], [4.327, 7.922, 10.1], [8.736, 9.444, 22.703], [5.236, 6.721, 22.902], [1.737, 8.195, 24.288], [1.352, 8.044, 18.718], [3.478, 1.799, 24.711], [10.483, 0.358, 23.181], [5.229, 4.191, 22.705], [10.483, 5.607, 23.188], [10.4, 2.851, 20.463], [5.238, 8.194, 24.292], [3.606, 5.329, 21.041], [10.17, 3.797, 17.615], [6.984, 0.357, 23.189], [3.352, 8.06, 20.678], [6.982, 1.796, 24.717], [6.1, 2.952, 15.979], [10.486, 9.49, 24.655], [1.734, 6.72, 22.9], [10.488, 7.988, 20.863], [8.73, 3.842, 20.645], [1.733, 1.471, 22.896], [3.538, 3.324, 14.185], [8.73, 2.943, 24.292], [1.617, 9.274, 20.62], [3.437, 0.116, 21.069], [8.659, 7.836, 19.108], [6.861, 1.211, 19.143], [5.247, 5.115, 19.069], [1.73, 2.942, 24.289], [6.989, 9.49, 24.665], [1.834, 0.526, 16.674], [5.184, 2.563, 18.762], [3.486, 7.051, 24.711], [8.825, 0.304, 19.154], [3.437, 2.791, 20.76], [5.228, 3.862, 20.661], [1.015, 2.445, 16.753], [3.54, 6.524, 19.401], [10.483, 1.796, 24.713], [3.484, 5.607, 23.186], [8.735, 6.721, 22.901], [3.466, 1.321, 19.355], [1.6, 3.87, 20.472], [8.733, 1.474, 22.899], [10.401, 6.627, 19.401], [5.27, 7.685, 19.092], [3.488, 9.493, 24.663], [10.487, 7.048, 24.716], [2.074, 8.459, 16.06], [8.78, 9.297, 20.606], [5.241, 9.441, 22.706], [5.234, 1.47, 22.903], [6.928, 5.323, 21.056], [8.737, 8.194, 24.289], [6.983, 5.606, 23.19], [10.448, 5.326, 21.06], [4.231, 4.123, 16.911], [3.483, 0.357, 23.186], [6.974, 4.239, 24.666], [1.74, 9.442, 22.702], [2.047, 2.61, 18.574], [5.23, 2.945, 24.291], [6.974, 0.065, 20.946], [7.206, 0.381, 17.241], [5.213, 9.159, 20.591], [8.725, 4.193, 22.708], [6.988, 7.047, 24.717], [1.731, 4.192, 22.706], [6.983, 6.641, 19.471], [10.476, 4.239, 24.662], [3.479, 4.242, 24.663], [1.704, 5.467, 19.206], [9.255, 5.225, 12.291], [1.392, 3.452, 12.518], [8.73, 5.288, 19.192], [9.697, 6.625, 13.145], [1.313, 2.188, 14.795], [3.371, 6.608, 17.269], [1.694, 4.555, 16.117], [3.258, 5.312, 16.105], [5.141, 0.075, 19.119], [4.046, 5.865, 14.505], [6.993, 2.725, 20.7], [0.021, 10.474, 21.108], [6.965, 8.071, 20.917], [7.621, 3.172, 18.206], [2.148, 10.294, 18.926], [9.659, 6.318, 17.144], [6.173, 4.215, 13.38], [6.009, 3.832, 17.586], [8.817, 4.81, 17.112], [8.451, 4.22, 15.37], [10.032, 9.381, 16.971], [1.357, 9.397, 17.255], [10.257, 6.226, 14.676], [6.946, 5.431, 17.285], [8.912, 0.251, 17.352], [7.102, 3.29, 14.623], [9.797, 1.519, 16.627], [4.467, 4.551, 13.351]]}, "structure_after_r2SCAN": {"cell_angstrom": [10.5, 10.5, 30.0], "elements": "O Si O O Si O O O Si O O O Si Si O O Si O O Si Si Si O O O O O O O Si Si O O Si O Si Si O Si O O O O O O O Si O O Si O Si O Si O Si O O O Si O O O Si O O Si Si O O O O O O Hf O O Hf O Hf O Hf O O Hf O O O O O O Hf O O Hf Hf O O Hf O Hf O O O O O O Hf Hf Hf O Hf O Hf Hf O Hf O O O O Hf O O O Hf Hf O O Hf O O O Hf O O Hf O O O Hf O O O O O O Mo O O O Mo O O O O O O O O O Ge Mo O O Mo O O Ge Ge O Ge", "tags": "1110100111100111100000000110110111001101000010001111101001101001000010112221222212112121221121211111221121111122211211221122122112221211122212211111111111111111111111111111", "positions_angstrom": [[0.155, 8.031, 12.514], [-0.019, 0.041, 11.217], [5.99, 6.179, 9.192], [5.727, 4.44, 7.371], [4.283, 8.355, 11.628], [9.86, 3.636, 5.971], [4.069, 10.345, 7.71], [7.656, 7.974, 10.592], [1.865, 2.33, 13.548], [6.823, 3.748, 9.657], [5.627, 7.818, 12.312], [3.89, 1.062, 5.367], [5.192, 7.603, 6.155], [7.943, 0.814, 12.47], [1.238, 5.887, 12.452], [3.276, 5.718, 9.085], [1.695, 6.005, 9.268], [2.062, 2.992, 5.72], [9.553, 6.292, 6.129], [6.739, 4.906, 8.528], [4.602, 10.347, 6.164], [10.162, 10.208, 6.597], [0.714, 2.523, 7.907], [4.682, 3.587, 5.283], [3.867, 2.398, 7.626], [8.02, 7.478, 13.217], [2.744, 1.397, 12.561], [0.279, 1.008, 5.8], [5.812, 1.411, 9.122], [8.547, 8.692, 9.435], [3.622, 2.554, 6.006], [1.445, 7.288, 10.246], [3.209, 1.087, 9.913], [7.161, 8.297, 12.115], [6.201, 0.14, 6.332], [4.479, 6.776, 8.999], [1.502, 7.428, 11.866], [0.377, 1.415, 10.395], [4.22, 1.172, 8.652], [1.513, 9.968, 11.388], [7.399, 4.626, 5.395], [4.439, 8.884, 5.457], [8.222, 4.952, 7.842], [5.248, 6.187, 5.36], [7.236, 9.866, 12.421], [1.017, 6.368, 7.836], [5.783, 4.693, 5.778], [9.318, 7.638, 8.465], [1.25, 4.677, 10.135], [1.721, 4.516, 11.687], [4.175, 9.957, 11.672], [2.897, 0.379, 11.347], [9.569, 0.546, 12.452], [8.778, 4.847, 6.295], [7.497, 1.562, 13.819], [7.301, 9.563, 6.835], [8.658, 9.953, 6.056], [3.375, 4.508, 11.853], [2.979, 7.774, 12.385], [10.303, 7.266, 7.22], [7.439, 1.651, 11.192], [10.142, 0.188, 8.151], [4.367, 7.405, 7.526], [7.203, 2.168, 9.677], [7.586, 9.566, 8.437], [0.325, 8.695, 6.567], [10.347, 1.604, 8.918], [0.586, 2.57, 6.292], [8.703, 2.046, 8.974], [6.732, 8.081, 6.432], [9.589, 9.554, 10.325], [4.275, 7.94, 10.076], [8.172, 8.713, 22.636], [4.673, 5.99, 22.835], [1.173, 7.465, 24.221], [0.712, 7.47, 18.649], [2.914, 1.069, 24.645], [9.919, -0.372, 23.115], [4.666, 3.461, 22.639], [9.919, 4.877, 23.122], [9.823, 2.174, 20.335], [4.675, 7.464, 24.226], [3.084, 4.621, 20.982], [9.675, 3.219, 17.542], [6.42, -0.374, 23.122], [2.779, 7.37, 20.587], [6.418, 1.066, 24.65], [5.755, 2.394, 15.984], [9.923, 8.76, 24.588], [1.17, 5.99, 22.833], [9.949, 7.307, 20.852], [8.13, 3.145, 20.524], [1.169, 0.741, 22.829], [3.068, 3.179, 14.29], [8.167, 2.213, 24.226], [1.066, 8.623, 20.534], [2.868, -0.58, 20.986], [8.118, 7.196, 19.066], [6.301, 0.54, 19.102], [4.749, 4.425, 19.019], [1.167, 2.212, 24.222], [6.426, 8.76, 24.598], [1.231, -0.081, 16.553], [4.642, 1.896, 18.681], [2.922, 6.32, 24.645], [8.265, -0.348, 19.072], [2.863, 2.096, 20.684], [4.668, 3.146, 20.616], [0.508, 1.857, 16.645], [3.029, 5.825, 19.363], [9.919, 1.066, 24.646], [2.92, 4.877, 23.12], [8.172, 5.991, 22.834], [2.917, 0.657, 19.266], [1.011, 3.192, 20.405], [8.169, 0.743, 22.833], [9.887, 5.991, 19.384], [4.74, 7.005, 19.053], [2.925, 8.763, 24.596], [9.924, 6.318, 24.649], [1.512, 7.829, 15.997], [8.232, 8.633, 20.541], [4.678, 8.711, 22.64], [4.67, 0.739, 22.836], [6.396, 4.609, 20.98], [8.174, 7.464, 24.223], [6.42, 4.876, 23.123], [9.9, 4.612, 21.0], [3.82, 3.572, 16.84], [2.92, -0.373, 23.119], [6.41, 3.509, 24.6], [1.176, 8.712, 22.635], [1.519, 1.97, 18.456], [4.667, 2.214, 24.224], [6.423, -0.644, 20.873], [6.658, -0.184, 17.161], [4.653, 8.474, 20.525], [8.161, 3.463, 22.642], [6.424, 6.316, 24.65], [1.167, 3.461, 22.639], [6.461, 5.986, 19.439], [9.912, 3.508, 24.596], [2.916, 3.512, 24.597], [1.171, 4.834, 19.179], [9.168, 5.218, 11.98], [1.068, 3.314, 12.511], [8.231, 4.68, 19.138], [9.583, 6.461, 13.057], [0.945, 1.721, 14.665], [2.831, 6.0, 17.268], [1.239, 3.981, 16.089], [2.805, 4.741, 16.058], [4.587, -0.597, 19.062], [3.731, 5.561, 14.6], [6.401, 1.995, 20.716], [-0.535, 9.798, 21.022], [6.412, 7.38, 20.882], [7.103, 2.55, 18.343], [1.6, 9.66, 18.815], [9.235, 5.795, 17.106], [5.798, 3.798, 13.426], [5.54, 3.229, 17.61], [8.373, 4.312, 17.088], [8.048, 3.829, 15.32], [9.456, 8.809, 16.864], [0.778, 8.786, 17.164], [9.95, 5.8, 14.558], [6.485, 4.824, 17.278], [8.366, -0.313, 17.27], [6.721, 2.864, 14.646], [9.259, 0.961, 16.546], [4.142, 4.298, 13.424]]}, "run_times": ["melt and quench of 2 cells with the learned potential PET-MAD, 64 runs (172 atoms): 2,213 to 8,244 s each on 4 vCPUs (AMD EPYC, Intel Xeon).", "r²SCAN relaxation, 128 runs (172 atoms): 115 to 1,035 s each on 16 vCPUs (AMD EPYC, Intel Xeon).", "HSE06 single point, 4 runs (172 atoms): 483 to 725 s each on 16 vCPUs (AMD EPYC, Intel Xeon)."]}